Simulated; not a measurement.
{"formula": "ScInS2", "space_group": "R-3m", "property": "point defect", "of": {"defect": "Zr on Sc's site"}, "method": {"name": "DD-RSH-CAM supercell at one k-point, with the atoms held where r²SCAN left them after a search in PBEsol, and corrected for its size", "program": "VASP 6.6.1, with our DFT code for the band gap and the permittivities, and pydefect 0.10.1 for the correction", "known_error": "Seventeen donors' levels were 0.19 eV from measured ones on average, but the six deeper than 0.1 eV were 0.4 off and the worst 1.7."}, "notes": ["Charges from +1 to −1 were calculated, in a supercell of 48 atoms whose images lie 10.8 Å apart. There, at one mean-value k-point, away from Γ, VASP relaxed eleven defect structures with PBEsol, and then, with r²SCAN, the best at each charge that the defect held. A relaxation stops, often at its first step in the second functional, once it is predicted to gain under 4 meV more in the first or 8 meV in the second, and that gain is counted. One that runs out of steps may have up to 50 meV left. The size correction (after Kumagai and Oba) uses a static permittivity of 44 to 119 by axis.", "VASP then ran DD-RSH-CAM on four of the defect's structures and on the perfect cell, with the atoms held. Those are the states that were stable in r²SCAN or might become so, with any other spin that lay lowest in PBEsol but that neither of the two could hold, and the hybrid hasn't tested any other charge. The valence-band top is the perfect cell's highest level, moved by r²SCAN's step from its k-point to the true top, and the gap of 0.9 eV is DD-RSH-CAM's by our DFT code. DD-RSH-CAM's share of exact exchange falls from 100% at short range to 10% at long range, which is the inverse of the crystal's electronic permittivity, and is half way between at 0.4 Å.", "Only the nearest neighbours are listed, so longer bonds may be left out.", "A shallow level's depth isn't the hybrid's own, since the model takes its mass and permittivity from the study in r²SCAN."], "caution": "Some of these results are doubtful; see the notes after them.", "values": {"host_band_gap_eV": 0.88, "stable_charges": [1, 0], "transition_levels": [{"charges": "+1/0", "above_valence_band_eV": 0.88, "below_conduction_band_eV": 0.0, "kind": "shallow donor"}]}, "structure": {"cell": {"a": 3.753, "c": 22.289}, "sites": [["Sc", "3a", 0, 0, 0], ["In", "3b", 0, 0, 0.5], ["S", "6c", 0, 0, 0.2691]], "relaxed_in": "r²SCAN", "starting_structure": "a calculated one from the Alexandria database"}, "ground_state": {"method": "r²SCAN", "program": "our DFT code", "energy_above_hull_meV_per_atom": 49, "magnetic_order": "none"}, "notes_on_the_results": {"notes": ["As the Fermi level rises through the gap, the defect's charge goes from +1 to 0. (+1/0) is shallow: no deeper state of its electron was found, and a hydrogen-like model with a calculated band mass of 0.85 free-electron masses binds it by under 0.01 eV. No negative state was found to be stable in the gap (though the crossing (+1/−1) lies only 0.12 eV inside the conduction band).", "Counting from the valence-band top, the study from r²SCAN's energies, in HSE06's gap of 0.8 eV, has (+1/0) shallow, under 0.01 eV from the conduction-band bottom by a hydrogen-like model.", "At a charge of +1, it has 6 S at 2.58 Å, where Sc had 6 S at 2.60 Å.", "Where Zr has a partly filled d or f shell, its levels are less sure, since its structures and spins come from semilocal functionals, and a hybrid too can misplace such a shell. At a charge of −1 the extra electrons spread widely from each of the search's usual starting structures that settled in PBEsol, whose conduction band lies too low. So four distorted starting structures were relaxed again at a k-point where that band lies 0.30 eV higher. None gave a settled structure with those electrons localised in the gap. A DX centre isn't ruled out.", "The remaining notes are on the crystal's structure and ground state.", "Another structure of this formula, one built by analogy with a form of TlScS₂, in space group P6_3/mmc, lies 7 meV per atom below the crystal.", "At its size, the gap in r²SCAN is typically 20 to 40% too narrow, by our tests, and can be under half the real one."]}, "run_times": {"this_property": ["Our DFT code, r²SCAN DFPT permittivity and Born charges with their ground state (4 atoms, 196 k-points, further k-points of its own for the field's response): 33 s on 4 vCPUs (AMD EPYC).", "Our DFT code, RPA@r²SCAN dielectric matrix at one q-point with its ground state (4 atoms, 4 k-points, 814 empty bands, 150 eV screening cutoff): 10 s on 4 vCPUs (Intel Xeon).", "Our DFT code, DD-RSH-CAM single point (4 atoms, 196 k-points): 32 s on 16 vCPUs (Intel Xeon).", "Our DFT code, DD-RSH-CAM's screened stand-in single point with band energies (4 atoms, 196 k-points, bands at 2 k-points): 21 s on 16 vCPUs (AMD EPYC).", "Our DFT code, r²SCAN single point, 2 runs (4 atoms): 4 s (100 k-points) and 4 s (400 k-points) on 4 vCPUs (Intel Xeon).", "Our DFT code, HSE06 single point with band energies (4 atoms, 196 k-points, bands at 2 k-points): 23 s on 16 vCPUs (Intel Xeon).", "Our DFT code, r²SCAN single point with band energies (4 atoms, 256 k-points, bands at 4 k-points): 4 s on 4 vCPUs (Intel Xeon).", "Our DFT code, r²SCAN DFPT Γ-point phonons, permittivity and Born charges with their ground state (4 atoms, 196 k-points, further k-points of its own for the field's response): 45 s on 4 vCPUs (Intel Xeon).", "Our DFT code, r²SCAN DFPT Γ-point phonons with their ground state (4 atoms, 722 k-points): 26 s on 16 vCPUs (Intel Xeon).", "pydefect, finite-size charge corrections, 12 runs: 2 to 3 s each on 4 vCPUs, summing to 30 s.", "Its runs, timed or not, include those on the perfect crystal, and the semilocal search for the defect's structures."]}}